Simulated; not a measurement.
{"formula": "CoSbS3", "space_group": "Pnma", "property": "point defect", "of": {"defect": "interstitial Sb"}, "method": {"name": "HSE06 supercell at one k-point, with the atoms held where r²SCAN left them after a search in PBEsol, and corrected for its size", "program": "VASP 6.6.1, with our DFT code for the band gap and the permittivities, and pydefect 0.10.1 for the correction"}, "notes": ["Charges from +3 to −1 were calculated, in a supercell of 80 atoms whose images lie 11.1 Å apart. There, at one mean-value k-point, away from Γ, VASP relaxed 19 defect structures with PBEsol, and then, with r²SCAN, the best at each charge that the defect held. A relaxation stops, often at its first step in the second functional, once it is predicted to gain under 4 meV more in the first or 8 meV in the second, and that gain is counted. One that runs out of steps may have up to 50 meV left. The size correction (after Kumagai and Oba) uses a static permittivity of 19 to 62 by axis.", "VASP then ran HSE06 on four of the defect's structures and on the perfect cell, with the atoms held. Those are the states that were stable in r²SCAN or might become so, and the hybrid hasn't tested any other charge. The valence-band top is the perfect cell's highest level, moved by r²SCAN's step from its k-point to the true top, and the gap of 1.1 eV is HSE06's by our DFT code. These values leave out spin–orbit coupling, which hardly changes the ground state's gap.", "The search stops at a charge of +3, though the defect has more electrons to lose. So a level may be missing where the Fermi level is low.", "HSE06 may make the gap of a non-magnetic compound of Co far too wide, as it does pyrite's by over 1 eV, so levels may lie nearer one edge or both than is given."], "caution": "Some of these results are doubtful; see the notes after them.", "structure": {"cell": {"a": 8.502, "b": 3.537, "c": 12.551}, "sites": [["Co", "4c", 0.1565, 0.25, 0.0463], ["Sb", "4c", 0.0191, 0.25, 0.6653], ["S", "4c", 0.1831, 0.25, 0.4925], ["S", "4c", 0.2813, 0.25, 0.2067], ["S", "4c", 0.4991, 0.25, 0.5969]], "relaxed_in": "r²SCAN", "starting_structure": "a calculated one from the Alexandria database"}, "values": {"host_band_gap_eV": 1.05, "stable_charges": [3, 0, -1], "further_charges_may_be_stable": true, "transition_levels": [{"charges": "+3/0", "above_valence_band_eV": 0.71, "below_conduction_band_eV": 0.35}, {"charges": "0/-1", "above_valence_band_eV": 0.74, "below_conduction_band_eV": 0.32}]}, "ground_state": {"method": "r²SCAN", "program": "our DFT code", "energy_above_hull_meV_per_atom": 36, "magnetic_order": "none"}, "notes_on_the_results": {"notes": ["As the Fermi level rises through the gap, the defect's charge goes from +3 to 0, then −1. (+3/0) lies 0.71 eV above the valence-band top and 0.35 eV below the conduction-band bottom. It takes more than one electron at once (negative U), and there the charge +2 lies 0.23 eV higher by a hydrogen-like estimate and +1 lies 0.52 eV higher by a hydrogen-like estimate. (0/−1) lies 0.74 eV above the valence-band top and 0.32 eV below the conduction-band bottom.", "Counting from the valence-band top, the study from r²SCAN's energies, in the same gap, has (+3/−1) at 0.73 eV.", "At a charge of +3, it has 5 S at 2.50 to 2.73 Å, 1 Co at 2.82 Å and 1 Sb at 2.90 Å. At a charge of 0, with one unpaired electron and 44% of the atoms' spin on one Co, it has 3 Co at 2.47 to 2.65 Å and 1 S at 2.81 Å, and one S atom has moved 3.0 Å away from it. At a charge of −1, it has 3 Co at 2.47 to 2.51 Å, and one S atom has moved 3.1 Å away from it.", "Each charge's spin was chosen at a k-point that splits degenerate levels, and in PBEsol unless another came close there, so a higher one may be the true one. Only its likeliest places were calculated, so a lower one may have been missed. At a charge of 0 and −1 it has pushed one S so far that it may have taken that atom's site, and left that atom as the interstitial. The two may then cost less apart. Only the nearest neighbours are listed, so longer bonds may be left out.", "The remaining notes are on the crystal's structure and ground state.", "In r²SCAN, a gap as narrow as this crystal's is often half the real one, or less."], "on_the_method": {"known_error": "This sort of defect wasn't checked systematically, but donors' levels deeper than 0.1 eV were 0.3 eV from measured ones on average, and anion vacancies' 0.5 eV."}}, "run_times": {"this_property": ["Our DFT code, r²SCAN single point (20 atoms, 32 k-points): 16 s on 4 vCPUs (Intel Xeon).", "Our DFT code, r²SCAN single point (20 atoms, 165 k-points): 17 s on 16 vCPUs (Intel Xeon).", "Our DFT code, HSE06 single point with band energies (20 atoms, 48 k-points, bands at 5 k-points): 94 s on 32 vCPUs (AMD EPYC).", "Our DFT code, r²SCAN single point with band energies (20 atoms, 64 k-points, bands at 4 k-points): 33 s on 4 vCPUs (Intel Xeon).", "Our DFT code, r²SCAN DFPT Γ-point phonons, permittivity and Born charges with their ground state (20 atoms, 60 k-points, further k-points of its own for the field's response): 5.7 min on 16 vCPUs (Intel Xeon).", "Our DFT code, r²SCAN DFPT Γ-point phonons with their ground state (20 atoms, 240 k-points): 4.7 min on 16 vCPUs (Intel Xeon).", "pydefect, finite-size charge corrections, 23 runs: 2 to 4 s each on 4 vCPUs, summing to 57 s.", "Its runs, timed or not, include those on the perfect crystal, and the semilocal search for the defect's structures."]}}